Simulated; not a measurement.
{"formula": "ScZn5", "space_group": "P6/mmm", "property": "orbital make-up of the electronic states", "method": {"name": "r²SCAN, with Löwdin's projections of the states", "program": "our DFT code", "known_error": "In our tests on 61 crystals, our DFT code and VASP agreed within 0.05 eV on a centre and 1 point on a share nine times in ten, but another choice of orbitals often changes a share by 10 to 60% of itself, and typically moves a centre by 0.1 eV, or by 0.3 for an early metal's d and 0.7 for a metal's p."}, "notes": ["Our DFT code projects the states on free atoms' orbitals, made orthogonal by Löwdin's method, and our own script averages over energy, so counts and shares are approximate.", "A shell's centre is the mean energy of the middle 80% of its filled states, over all its element's atoms, and its marks are the means around their 10% and 90% points. Its count includes its share of the bonds, so a formally empty shell has one too.", "In our tests against measurement (in arXiv:1505.05245 and arXiv:2007.11150), r²SCAN put the d states of Zn and Cd 1.6 to 3.2 eV too high.", "Energies are from the Fermi level, and states are counted down to −17 eV. A shell may have gaps between its marks, so its centre is a mean and needn't be a level. Weight in a distant band can pull a mark far out, and the centre too.", "Densities of states are of both spins, and are converged to about 5%, except beside narrow peaks and in dips. Those at the Fermi level are averaged over about 0.1 eV, so beside a steep edge they take in its tail.", "The d shell of Sc is wide enough to take in part of the neighbours' states, so its weight in the filled states and at the Fermi level can be too high."], "caution": "Some of these results are doubtful; see the notes after them.", "values": {"filled_shells": {"Sc 3d": {"electrons_per_atom": 2.3, "centre_eV": -1.64, "lower_mark_eV": -5.9, "upper_mark_eV": -0.2}, "Zn 3d": {"electrons_per_atom": 10.0, "centre_eV": -7.86, "lower_mark_eV": -8.6, "upper_mark_eV": -7.2}}, "states_at_the_fermi_level_per_eV_per_atom": 0.34, "mean_states_per_eV_per_atom_in_ranges_from_the_fermi_level": {"−1.5 to 0 eV": 0.37, "−0.3 to 0 eV": 0.33, "0 to 0.3 eV": 0.33, "0 to 1.5 eV": 0.4}, "shares_at_the_fermi_level_percent": {"Sc 3d": 52, "Zn 3d": 2, "the rest": 46}, "states_at_the_fermi_level_per_eV_per_atom_of_its_element": {"Sc 3d": 1.07, "Zn 3d": 0.008}}, "structure": {"cell": {"a": 5.127, "c": 4.113}, "sites": [["Sc", "1a", 0, 0, 0], ["Zn", "2c", "1/3", "2/3", 0], ["Zn", "3g", 0.5, 0, 0.5]], "relaxed_in": "r²SCAN", "starting_structure": "a calculated one from the Open Quantum Materials Database"}, "ground_state": {"method": "r²SCAN", "program": "our DFT code", "energy_above_hull_meV_per_atom": 24, "magnetic_order": "none"}, "notes_on_the_results": {"notes": ["Within 1.5 eV of the Fermi level the density of states, per eV and atom and averaged over about 0.1 eV, is highest (0.62) at the upper end of that range. Within 1.5 eV of the Fermi level it is lowest (0.30) at +0.35 eV.", "The rest of the states lies in shells that aren't named, such as most elements' outer s, or in no orbital, as between the atoms. At the Fermi level it is so large that the named shells are a poor description. Most metals' empty p shells aren't projected on, so their neighbours' counts and shares take in part of that weight.", "The remaining notes are on the crystal's structure and ground state.", "Another structure of this formula, one built by analogy with a form of LuZn₅, in space group P6_3/mmc, lies 6 meV per atom below the crystal."]}, "run_times": {"this_property": ["Our DFT code, r²SCAN single point with density of states (6 atoms, 576 k-points, 3,600-point k-mesh for the density of states): 34 s on 4 vCPUs (Intel Xeon)."]}}